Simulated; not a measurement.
{"formula": "Y3Ni4Zn7", "space_group": "C2/m", "property": "orbital make-up of the electronic states", "method": {"name": "r²SCAN, with Löwdin's projections of the states", "program": "our DFT code", "known_error": "In our tests on 61 crystals, our DFT code and VASP agreed within 0.05 eV on a centre and 1 point on a share nine times in ten, but another choice of orbitals often changes a share by 10 to 60% of itself, and typically moves a centre by 0.1 eV, or by 0.3 for an early metal's d and 0.7 for a metal's p."}, "notes": ["Our DFT code projects the states on free atoms' orbitals, made orthogonal by Löwdin's method, and our own script averages over energy, so counts and shares are approximate.", "A shell's centre is the mean energy of the middle 80% of its filled states, over all its element's atoms, and its marks are the means around their 10% and 90% points. Its count includes its share of the bonds, so a formally empty shell has one too.", "In our tests against measurement (in arXiv:1505.05245 and arXiv:2007.11150), r²SCAN put the d states of Zn and Cd 1.6 to 3.2 eV too high.", "Energies are from the Fermi level, and states are counted down to −12 eV, or −17 for Y 4d and Zn 3d. A shell may have gaps between its marks, so its centre is a mean and needn't be a level. Weight in a distant band can pull a mark far out, and the centre too.", "Densities of states are of both spins, and are converged to about 5%, except beside narrow peaks and in dips. Those at the Fermi level are averaged over about 0.1 eV, so beside a steep edge they take in its tail.", "The rest of the states lies in shells that aren't named, such as most elements' outer s, or in no orbital, as between the atoms. Most metals' empty p shells aren't projected on, so their neighbours' counts and shares take in part of that weight.", "The d shell of Y is wide enough to take in part of the neighbours' states, so its weight in the filled states and at the Fermi level can be too high."], "values": {"filled_shells": {"Y 4d": {"electrons_per_atom": 2.6, "centre_eV": -2.4, "lower_mark_eV": -6.0, "upper_mark_eV": -0.3}, "Ni 3d": {"electrons_per_atom": 9.0, "centre_eV": -1.73, "lower_mark_eV": -2.7, "upper_mark_eV": -1.0}, "Zn 3d": {"electrons_per_atom": 9.9, "centre_eV": -7.38, "lower_mark_eV": -7.8, "upper_mark_eV": -7.0}}, "states_at_the_fermi_level_per_eV_per_atom": 0.5, "mean_states_per_eV_per_atom_in_ranges_from_the_fermi_level": {"−1.5 to 0 eV": 0.86, "−0.3 to 0 eV": 0.54, "0 to 0.3 eV": 0.5, "0 to 1.5 eV": 0.49}, "shares_at_the_fermi_level_percent": {"Y 4d": 34, "Ni 3d": 27, "Zn 3d": 1, "the rest": 39}, "states_at_the_fermi_level_per_eV_per_atom_of_its_element": {"Y 4d": 0.79, "Ni 3d": 0.47, "Zn 3d": 0.009}}, "structure": {"cell": {"a": 14.576, "b": 4.198, "c": 8.811, "beta": 123.36}, "sites": [["Y", "2a", 0, 0, 0], ["Y", "4i", 0.3037, 0, 0.2984], ["Ni", "4i", 0.114, 0, 0.8286], ["Ni", "4i", 0.3226, 0, 0.6912], ["Zn", "2c", 0, 0, 0.5], ["Zn", "4i", 0.1365, 0, 0.4076], ["Zn", "4i", 0.3223, 0, 0.9757], ["Zn", "4i", 0.4962, 0, 0.716]], "relaxed_in": "r²SCAN", "starting_structure": "a guess, made by putting other elements into a known structure and scaling its cell"}, "ground_state": {"method": "r²SCAN", "program": "our DFT code", "energy_above_hull_meV_per_atom": 36, "magnetic_order": "none"}, "notes_on_the_results": {"notes": ["Within 1.5 eV of the Fermi level the density of states, per eV and atom and averaged over about 0.1 eV, is highest (2.87) at the lower end of that range. Within 1.5 eV of the Fermi level it is lowest (0.39) at +1.35 eV."]}, "run_times": {"this_property": ["Our DFT code, r²SCAN single point with density of states (14 atoms, 9×9×9 k-mesh, 17×17×17 k-mesh for the density of states): 3.1 min on 16 vCPUs (AMD EPYC)."]}}